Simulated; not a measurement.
{"formula": "Zr3Zn2In", "space_group": "P4/mmm", "property": "optical response and colour of a metal", "method": {"name": "r²SCAN", "program": "dft", "known_error": "In our tests on 21 metals, its reflectance near 633 nm missed the measured one by 4 percentage points in the median, but by 19 to 28 in copper, TiN and AuAl₂, and in an earlier test by 38 in VN."}, "notes": ["The spectrum is that of independent particles, without local fields or spin–orbit coupling. The free electrons' damping isn't calculated, but taken as 0.1 eV. The transitions between bands are smeared by 0.1 eV, and their lifetimes, which would smooth peaks and dips, are left out.", "A reflectance is a flat surface's at normal incidence, and the colour is that of its mirror reflection in daylight. They and ε are means over polarisations. The film is free-standing and has that mean ε, and the sunlight is AM1.5G. The sphere is far smaller than the wavelength, and a value for a range is a mean over photon energy.", "The lowest plasmon is taken as the first energy at which ε₁ rises through zero with an ε₂ under 2, or under 5 if that zero is sharp. The strongest peak of energy loss can lie far higher. Over 8 eV ε₁ often grazes zero, so the plasmon can be many eV wide, and another zero could have counted. Its energy hasn't been tested against measurement."], "structure": {"cell": {"a": 3.138, "c": 11.891}, "sites": [["Zr", "1a", 0, 0, 0], ["Zr", "2g", 0, 0, 0.3142], ["Zn", "2h", 0.5, 0.5, 0.1575], ["In", "1d", 0.5, 0.5, 0.5]], "relaxed_in": "r²SCAN", "starting_structure": "a guess, made by putting other elements into a known structure and scaling its cell"}, "values": {"unscreened_plasma_energy_of_free_electrons_eV": 3.43, "least_unscreened_plasma_energy_over_polarisations_eV": 2.83, "polarisation_of_plasmon_and_onset": "across c", "lowest_plasmon_eV": 14.59, "interband_onset_eV": null, "reflectance_percent": {"450 nm": 50, "550 nm": 49, "633 nm": 51, "650 nm": 51}, "permittivity_at_633_nm": {"ε1": 0.74, "ε2": 18}, "interband_ε2": {"0.5 eV": 53, "0.75 eV": 41, "1 eV": 37, "1.25 eV": 32, "1.5 eV": 23, "2 eV": 18, "3 eV": 15, "5 eV": 9.1}, "colour_CIELAB": {"L*": 76, "a*": 1, "b*": 0, "C*": 1}, "sunlight_absorbed_by_an_opaque_piece_percent": 44, "daylight_through_a_10_nm_film_percent": 27, "width_of_hyperbolic_range_eV": 0.0, "absorption_of_a_small_sphere_in_water_um2_per_um3": {"400 to 700 nm": 15, "700 to 1350 nm": 5.6}, "mean_interband_ε2_from_800_to_2500_nm": 36}, "ground_state": {"method": "r²SCAN", "program": "dft", "energy_above_hull_meV_per_atom": 39, "magnetic_order": "none"}, "notes_on_the_results": {"notes": ["The free electrons' plasma energy is 3.43 eV (3.7 across c and 2.8 along c). The plasmon is given for light polarised across c, where the crystal conducts best. That polarisation's ε₁ first rises through zero at 0.86 eV, but with an ε₂ of 40 that is too damped to count as a plasmon. The lowest zero that is sharp, or has little loss, is the plasmon at 14.59 eV.", "Up to 8 eV, the mean ε₂ of the transitions between bands has a local peak of 8.6 at 6.6 eV. For light polarised across c, the ε₂ of the transitions between bands is already over 1 at 0.3 eV, the lowest energy that is looked at, so no onset is given. A clear window, in which it stays under 1 just above the plasmon, is looked for only where the plasmon lies under 5 eV.", "At 633 nm, by axis, ε is 2.9 + 16i across c and −3.5 + 21i along c. Depending on the polarisation, it reflects 48% across c and 58% along c, a contrast of 10 points.", "The absorption of a small sphere of it in water has no strong, clear peak between 0.5 and 5 eV, but rises to 52 μm² per μm³ by 5 eV. The sphere's plasmon needs ε₁ near −3.5 and a small ε₂.", "From 2.99 eV to 4.82 eV, ε₁ is negative for one polarisation and positive for another, and that is the widest of several such stretches. But to count as hyperbolic it has to be larger in size than ε₂ in both, and no such range is 0.05 eV wide. Within that stretch it comes nearest at 4.28 eV, where ε is −1.9 + 10i across c and 1.3 + 8.6i along c."]}, "run_times": {"this_property": ["r²SCAN single point with independent-particle optics (6 atoms, 512 k-points, 128-point k-mesh for the optics, 89 bands, k·p interpolation between the k-points): 60 s on 4 vCPUs (Intel Xeon)."]}}